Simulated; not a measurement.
{"fragment": "CpH", "formula": "C5H6", "abbreviations": {"CpH": "cyclopentadiene, C5H6"}, "face": "Ni₂Al₃(10-11)", "about": "Part of a network of reactions for the thermal atomic layer deposition of Ni2Al3 on itself. The slab was cut from the crystal at rev-vdW-DF2's lattice (a = 4.023, c = 4.895 Å), and is 8.5 Å thick, with its lowest 56% of atoms held and Al outermost. In rev-vdW-DF2 it had the lowest surface energy of 27 endings of 9 low-index faces that aren't polar, each in its smallest cell, at chemical potentials midway between those of the film's equilibria with its two neighbouring solids. In rev-vdW-DF2's tests of this slab with Cl, CO and an adatom, a finer k-mesh than the energies' moved an energy of adsorption by up to 0.01 eV (0.9%), a wider cell (where the site was the same) by 0.01 eV (0.9%), and more held layers by 0.04 eV (2.9%), where the percentages are of those energies' mean size.", "method": "Plane-wave PAW DFT. rev-vdW-DF2 made the structures and vibrations, from starts that learned potentials proposed, and r²SCAN+rVV10, optB88-vdW and RPBE are single points on those structures. optB88-vdW is close kin to rev-vdW-DF2, so their agreement shows little, and RPBE has no dispersion, so it binds large fragments too weakly. A star marks what is adsorbed. Each fragment is alone in its cell on a clean face, where a film that grows is crowded and rough. Energies are electronic, with no zero-point energy unless they say so. The slab is Al60Ni30, with its lowest 50 atoms held, in a cell of 1.21 nm² by 25 Å, with a dipole correction. Its k-mesh is 2×2 shifted for structures and 3×3 for energies, which are extrapolated from a Gaussian smearing of 0.2 eV. Each energy had a search for lower electronic states. rev-vdW-DF2's also tested for a magnet, and the other methods have spin only where it found one. Free molecules and solids were relaxed in rev-vdW-DF2 too, in cells and meshes of their own, and each method has one cutoff for them and the slab. Atoms count as bonded within 1.22 times the sum of their covalent radii plus 0.1 Å, and hollows of different stacking aren't told apart. Wavenumbers are with the slab held still, so by the reduced mass the stretch of a bond to one of its atoms is too low, by up to about half where that atom is much the lighter.", "search": "The learned potential PET-MAD relaxed 112 starts, which were made by docking it at random sites. It then tried 96 changes to the lowest. Another learned potential relaxed 144 more starts. DFT relaxed 5 of the proposed structures.", "known_errors": ["Against 9 binding energies of H, O and small molecules on Ru, Rh and Ir, derived from measurements, the mean absolute error was 0.33 eV (29% of the mean size) in rev-vdW-DF2, 0.49 (43%) in r²SCAN+rVV10, 0.33 (29%) in optB88-vdW and 0.29 (25%) in RPBE. In rev-vdW-DF2, all of them were too strong. RPBE's error is mostly that of NH₃ and two alkanes, which it binds too weakly or not at all. In rev-vdW-DF2, 7 differences between them of over 0.2 eV (0.61 on average) were 25% off, and 100% had the right sign. So rev-vdW-DF2 missed our pass mark (0.2 eV and 25%, with differences under 50% off and 85% right in sign). Trends between faces are barely tested. No measured case had a halogen, a precursor or a large ligand, or was on Mo or a compound.", "A random 75 early fragments were searched again, about three times as hard and from another seed. In rev-vdW-DF2 that found a state over 0.1 eV lower (3% of a mean formation energy) in 6 of them, by at most 0.8 eV. The larger ones among them had had about 50 to 65 starts on PET-MAD, where later ones have 112."], "adsorption_energy_eV": {"reaction": "CpH(g) → CpH*", "rev-vdW-DF2": -1.99, "r²SCAN+rVV10": -2.13, "optB88-vdW": -2.02, "RPBE": -1.03, "range": "1.10 eV, 61% of their mean size (0.14 eV without RPBE)", "signs": "agree"}, "formation_energy_eV": {"reaction": "5 CH4(g) → CpH* + 7 H2(g)", "rev-vdW-DF2": 4.01, "r²SCAN+rVV10": 4.63, "optB88-vdW": 3.95, "RPBE": 5.47, "range": "1.52 eV, 34% of their mean size (0.68 eV without RPBE)", "signs": "agree"}, "desorption": {"about": "Whole, by detailed balance with an ideal gas, assuming that every collision sticks with no barrier, on 15 sites a nm². It may react sooner. The adsorbate's atoms vibrate harmonically on a rigid slab, with imaginary modes and those under 50 cm⁻¹ raised to that, which understates the entropy of what is loosely bound.", "°C": [200, 300, 400], "rev-vdW-DF2_zero_point_change_on_adsorbing_eV": 0.02, "free_energy_of_adsorption_at_10_Pa_eV": {"rev-vdW-DF2": [-0.62, -0.34, -0.06], "r²SCAN+rVV10": [-0.77, -0.49, -0.21], "optB88-vdW": [-0.65, -0.37, -0.1], "RPBE": [0.34, 0.62, 0.89]}, "log10_rate_constant_per_s": {"rev-vdW-DF2": [-2.6, 1.0, 3.5], "r²SCAN+rVV10": [-4.2, -0.3, 2.4], "optB88-vdW": [-3.0, 0.7, 3.2], "RPBE": [7.6, 9.4, 10.6], "range": [11.8, 9.7, 8.2], "range_without_RPBE": [1.6, 1.3, 1.1]}}, "in_rev-vdW-DF2": {"bonded": "C to 1 Al (×4)", "bonds_to_the_slab_Å": {"C1–Al(s)": [2.5], "C3–Al(s)": [2.5], "C5–Al(s)": [2.09], "C10–Al(s)": [2.09]}, "own_bonds_Å": {"C1–C3": 1.38, "C3–C5": 1.49, "C5–C7": 1.56, "C1–C10": 1.49, "C7–C10": 1.56}, "bader_charge_e": -1.46, "bader_charges_e": {"C1": -0.2, "C3": -0.2, "C5": -0.54, "C7": 0.04, "C10": -0.54}, "work_function_eV": {"clean": 3.87, "with_it": 3.63}, "largest_move_of_a_slab_atom_Å": 0.32, "wavenumbers_cm-1": "110 111 157 251 267 311 445 567 666 754 762 824 858 886 891 970 982 994 995 1071 1098 1152 1232 1237 1319 1442 1471 2762 2880 2956 2959 3077 3095", "poses_and_their_eV_above_it_on_the_structures_mesh": [["C to 1 Al (×4)", 0.0], ["C to 1 Al (×2)", 0.11], ["C to 1 Al (×2)", 0.17], ["C to 1 Al (×4)", 0.23]], "structure_Å": "C1 0.00 0.00 2.35; H2 -0.98 -0.45 2.52; C3 1.18 -0.71 2.35; H4 1.25 -1.78 2.52; C5 2.36 0.19 2.21; H6 3.19 -0.10 2.88; C7 1.74 1.58 2.55; H8 1.87 1.79 3.63; H9 2.25 2.43 2.04; C10 0.23 1.46 2.21; H11 -0.41 2.05 2.88; Al(s) 0.25 -0.92 0.04; Al(s) 3.06 0.02 0.24; Al(s) -0.25 2.00 0.24"}, "run_times": ["a search for a fragment's poses with the learned potential PET-MAD (101 atoms): 868 s on 16 vCPUs (Intel Xeon).", "relaxations with a learned potential, and not DFT (101 atoms): 21 s on one shared H100.", "rev-vdW-DF2 relaxation of a slab, 6 runs (90 to 101 atoms): 31 to 355 s each on 16 vCPUs (AMD EPYC, Intel Xeon).", "rev-vdW-DF2 single point on a slab, with a search for lower electronic states, 3 runs (90 to 101 atoms): 43 to 650 s each on 16 vCPUs (AMD EPYC, Intel Xeon).", "r²SCAN+rVV10 single point on a slab, with a search for lower electronic states, 2 runs (90 to 101 atoms): 135 to 184 s each on 16 vCPUs (AMD EPYC).", "optB88-vdW single point on a slab, with a search for lower electronic states, 2 runs (90 to 101 atoms): 32 to 63 s each on 16 vCPUs (AMD EPYC).", "RPBE single point on a slab, with a search for lower electronic states, 2 runs (90 to 101 atoms): 42 to 49 s each on 16 vCPUs (AMD EPYC).", "rev-vdW-DF2 force constants of an adsorbate by finite differences in the DFT code, 2 runs (101 atoms): 600 to 741 s each on 16 vCPUs (AMD EPYC, Intel Xeon)."]}